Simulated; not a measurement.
{"title": "Diffusion of Rh through TiC, by Ti vacancies", "series": ["Guests in TiC, on the Ti site", "Rh in conducting carbides, on a metal's site"], "method": "Plane-wave PAW DFT in our DFT code, in a neutral periodic cell of the ideal crystal, of fixed size, at 0 K, with no zero-point energy or spin–orbit coupling. The learned potentials PET-MAD-S 1.6 and PET-OMat-S 1.0 proposed starting structures, and give none of the values. r²SCAN relaxed them with quicker settings: a 2×2×2 k-mesh, a smearing of 0.2 eV, coarser grids, larger cores for a host's late metals, and plane waves that fade out around 390 eV. r²SCAN's energies are single points at those structures, on a 6×6×6 mesh (interpolated from a coarser one) with that cutoff at 450 eV and a search for lower electronic and magnetic states, and are extrapolated from a smearing of 0.1 eV to none. PBEsol, RPBE and optB86b-vdW gave single points on the coarse mesh, with spin only where r²SCAN has moments and with those structures stretched to each one's own lattice, and take r²SCAN's correction for the mesh.", "search": "As the barrier was high, each potential led a search of its own. In the one that is kept, the potential found 116 forms and tried 381 paths between them. Over both, r²SCAN made 116 relaxations, screened the saddles that could matter by single points, and made 89 climbing-image elastic bands, from bent starts. No saddle's vibrations were calculated. The search allows one vacancy, within 5.6 Å of the guest, and at most one host atom on a wrong site, so it leaves out clusters of vacancies. This is diffusion through the perfect lattice, while in a real film grain boundaries are often much faster.", "definitions": "The migration barrier is the highest saddle of the lowest path found on which the guest can travel without end, over the defect's lowest form. The pair has to travel as a whole, so the vacancy must also get round the guest, or leave it and come back. A binding energy is positive where the two attract. The activation energies are the highest saddle over the lone guest on its site, with and without the cost of making the vacancy, and hold at low temperature while few guests are paired. But where a vacancy costs less than the binding energy, most guests on these sites are paired in equilibrium, so the one with equilibrium vacancies counts from the pair, and equals the migration barrier. Clusters aren't allowed for. A guest that prefers another sort of site has to pay that difference too. A removed host atom goes to a reservoir at either of two limits. Each is where the host meets that pure element (hexagonal close-packed Ti; diamond) or, if that comes first, where the other element's vacancies cost nothing. Each method has its own limits, which are named as in r²SCAN. These are outer bounds, which ignore antisites, the host's other compounds and any that the guest would form. A relaxation volume is by how much the defect would swell a free crystal, and directions are on the conventional cell's three axes.", "known_errors": "Against measurements, the main method's activation energies with equilibrium vacancies, taken at a pure element's chemical potential or midway between the two and not at these records' narrower limits, were 51% off on average (2.25 eV, and at worst 101% too high, for Mo in MoSi₂) for 10 cases in TiC, ZrC, NbC, NiAl, MoSi₂, TiSi₂, CoSi₂ and TiN, and 9 were too high. That misses our mark for the values. The other functionals erred alike. The cell's size and the search's limits explain a part. The rest, which wasn't tested, is probably that real samples are off stoichiometry, and diffuse by clusters of defects or along boundaries. So diffusion in a real film may be many decades faster. The barrier wasn't checked apart from the other terms. In tests, a final mesh 1.6 times as dense moved 9 barriers by 0.01 eV on average (0.4% of their size, and 0.03 eV at most), and 21 vacancies' formation energies by 0.03 eV on average (1.4% of their size, and 0.13 eV at most). Cells of twice the size moved 14 barriers by 0.09 eV on average (3.0% of their size, and 0.39 eV at most), and 12 vacancies' formation energies by 0.07 eV on average (2.3% of their size, and 0.29 eV at most). VASP in our DFT code's place moved 7 barriers by 0.01 eV on average (0.3% of their size, and 0.02 eV at most), and 4 vacancies' formation energies by 0.01 eV on average (0.3% of their size, and 0.02 eV at most). The search can miss a lower path or form. Of 53 routes that a test searched again, twice as hard and with other potentials, 4 ended with a saddle or a resting form over 0.1 eV lower, and 2 with one that much higher, by up to 23% of the barrier. Binding energies are less sure in proportion. The denser mesh moved 7 of them by 0.03 eV on average (9% of their size, and 0.06 eV at most), and the larger cells moved 10 by 0.04 eV (10%, and 0.14 eV at most).", "doubts": ["Some of these results are doubtful; see the notes after them."], "host": {"name": "TiC", "structure": "rock salt", "space_group": "Fm-3m (225)", "r²SCAN lattice constants, Å": [4.328, 4.328, 4.328], "r²SCAN bulk modulus, GPa": 263, "supercell": "128 sites, at least 12.24 Å from their images", "formation energy, eV per atom": {"r²SCAN": -1.04, "PBEsol": -0.93, "RPBE": -0.88, "optB86b-vdW": -0.97}, "r²SCAN mean Bader charges, e": {"Ti": 1.79, "C": -1.79}, "r²SCAN chemical potentials, in eV from the pure elements'": {"Ti-rich (where C vacancies cost nothing)": {"Ti": -1.29, "C": -0.8}, "C-rich": {"Ti": -2.09, "C": 0.0}}}, "values": {"migration barrier, eV": {"r²SCAN": 5.32, "PBEsol": 5.54, "RPBE": 5.22, "optB86b-vdW": 5.2}, "vacancy's formation energy, eV": {"against pure Ti": {"r²SCAN": 6.41, "PBEsol": 5.79, "RPBE": 5.31, "optB86b-vdW": 6.27}, "Ti-rich (where C vacancies cost nothing)": {"r²SCAN": 5.12, "PBEsol": 4.61, "RPBE": 4.05, "optB86b-vdW": 5.2}, "C-rich": {"r²SCAN": 4.32, "PBEsol": 3.94, "RPBE": 3.55, "optB86b-vdW": 4.34}}, "activation energy with equilibrium vacancies, eV": {"Ti-rich (where C vacancies cost nothing)": {"r²SCAN": 9.57, "PBEsol": 9.24, "RPBE": 8.4, "optB86b-vdW": 9.5}, "C-rich": {"r²SCAN": 8.77, "PBEsol": 8.57, "RPBE": 7.9, "optB86b-vdW": 8.64}}, "the lone vacancy": "It rebuilds itself, which gains 3.09 eV in r²SCAN with the quicker settings. Empty or shared sites: Ti, C, C. An atom of C lies off the sites, 1.49 Å from an atom of C. An atom of C lies off the sites, 1.49 Å from an atom of C.", "binding energy of the lowest pair, eV": {"r²SCAN": 0.87, "PBEsol": 0.91, "RPBE": 0.87, "optB86b-vdW": 0.9}, "activation energy at a fixed concentration of vacancies, eV": {"r²SCAN": 4.45, "PBEsol": 4.63, "RPBE": 4.35, "optB86b-vdW": 4.3}, "the path's highest hop that moves the guest": {"in which": "the guest moves 1.56 Å", "its top over the lowest pair, eV": {"r²SCAN": 4.44, "PBEsol": 4.7, "RPBE": 4.14, "optB86b-vdW": 4.51}}, "directions": "That barrier is for travel in all three dimensions.", "agreement": "r²SCAN, PBEsol, RPBE and optB86b-vdW put the migration barrier from 5.20 to 5.54 eV, a spread of 6% of r²SCAN's value."}, "rates": {"about": "Each is log₁₀ of a rate in s⁻¹, as ν exp(−E/kT) with that functional's energy. ν is 15 THz, the frequency in a sine-shaped well of the limiting hop's r²SCAN height, length and mass. That leaves out the entropy and the number of equivalent hops, which can add two or more decades, and an error of 0.1 eV is 0.75 decades at 400 °C.", "one pair's passages over the highest saddle": {"100 °C": {"r²SCAN": -58.6, "PBEsol": -61.6, "RPBE": -57.4, "optB86b-vdW": -57.0}, "400 °C": {"r²SCAN": -26.6, "PBEsol": -28.3, "RPBE": -25.9, "optB86b-vdW": -25.7}, "800 °C": {"r²SCAN": -11.8, "PBEsol": -12.8, "RPBE": -11.3, "optB86b-vdW": -11.2}}}, "the lowest form, in r²SCAN": {"form": "The guest is on a site of Ti, 0.12 Å from its centre. Empty or shared sites: C (2.3 Å from the guest), Ti (3.2 Å from the guest), C (4.9 Å from the guest). An atom of C (3.0 Å from the guest) lies off the sites, 1.48 Å from an atom of C. An atom of C (3.7 Å from the guest) lies off the sites, 1.49 Å from an atom of C.", "guest's nearest atoms' distances, Å": {"C": [2.12, 2.13, 2.16, 2.18, 2.26]}, "guest's Bader charge, e": 0.28, "guest's Bader volume, Å³": 15.5, "guest's moment, μB": 0.0, "relaxation volume, Å³": -2.2, "atoms around the guest (x y z from it, Å)": "C 0.00 0.07 2.12; C 0.00 -2.12 -0.11; C 2.16 0.08 -0.13; C -2.17 0.07 -0.11; C -0.06 2.23 -0.35; Ti 0.00 -2.08 2.06; C -0.55 2.32 -1.76; Ti 2.15 0.07 2.06; Ti 2.15 -2.08 -0.11; Ti -2.16 0.05 2.07; Ti -2.15 -2.09 -0.10; Ti -0.02 2.21 2.08; Ti 2.15 2.23 -0.10; Ti -2.22 2.23 -0.04; Ti 0.00 -2.20 -2.27; Ti -2.24 0.06 -2.24; Ti 2.24 0.05 -2.27"}, "the highest saddle, in r²SCAN": {"on a hop in which": "an atom of C moves 2.58 Å", "that atom's nearest atoms' distances, Å": {"C": [1.43, 1.48]}, "guest's nearest atoms' distances, Å": {"C": [2.08, 2.11, 2.13, 2.21, 2.24]}, "guest's Bader charge, e": 0.26, "guest's Bader volume, Å³": 15.9, "guest's moment, μB": 0.0, "relaxation volume, Å³": 5.0, "atoms around the guest (x y z from it, Å)": "C -0.05 2.08 0.12; C -0.04 -0.05 -2.11; C 2.13 -0.04 0.15; C -2.21 -0.08 0.03; C -0.03 -2.23 0.13; Ti -2.01 -0.28 2.00; Ti 2.10 -0.05 -2.03; Ti -0.04 2.11 -2.06; Ti 2.09 2.09 0.17; Ti -2.19 2.07 0.12; Ti -0.03 -2.22 -2.05; Ti -2.20 -0.05 -2.07; Ti 2.11 -2.20 0.13; Ti -2.19 -2.27 0.06; Ti 2.21 -0.01 2.29; Ti -0.01 -2.35 2.27"}, "path": {"about": "Energies here are r²SCAN's with the quicker settings, over form A, which is the lowest with the final ones. These hops can be repeated without end, and each round advances the guest by 2.5 Å along [1 -1 1] on average.", "forms": {"A": {"energy, eV": 0.0, "form": "The guest is on a site of Ti, 0.12 Å from its centre. Empty or shared sites: C (2.3 Å from the guest), Ti (3.2 Å from the guest), C (4.9 Å from the guest). An atom of C (3.0 Å from the guest) lies off the sites, 1.48 Å from an atom of C. An atom of C (3.7 Å from the guest) lies off the sites, 1.49 Å from an atom of C."}, "B": {"energy, eV": 2.28, "form": "The guest is on a site of Ti, 0.46 Å from its centre. Empty or shared sites: C (2.0 Å from the guest), C (2.4 Å from the guest), Ti (3.2 Å from the guest), C (5.0 Å from the guest). An atom of C (1.9 Å from the guest) lies off the sites, 1.46 Å from an atom of C. An atom of C (3.0 Å from the guest) lies off the sites, 1.45 Å from an atom of C. An atom of C (3.5 Å from the guest) lies off the sites, 1.49 Å from an atom of C."}, "C": {"energy, eV": 2.45, "form": "The guest is on a site of Ti, 0.49 Å from its centre. Empty or shared sites: C (1.9 Å from the guest), C (2.5 Å from the guest), Ti (2.6 Å from the guest), C (4.5 Å from the guest). An atom of C (1.9 Å from the guest) lies off the sites, 1.48 Å from an atom of C. An atom of C (2.6 Å from the guest) lies off the sites, 1.48 Å from an atom of C. An atom of C (3.1 Å from the guest) lies off the sites, 1.49 Å from an atom of C."}, "D": {"energy, eV": 4.45, "form": "The guest is on a site of Ti, 0.43 Å from its centre. Empty or shared sites: C (2.3 Å from the guest), Ti (2.8 Å from the guest), C (4.6 Å from the guest). An atom of C (2.0 Å from the guest) lies off the sites, 1.47 Å from an atom of C. An atom of C (2.4 Å from the guest) lies off the sites, 1.45 Å from an atom of C."}, "E": {"energy, eV": 4.26, "form": "The guest is on a site of Ti, 0.5 Å from its centre. Empty or shared sites: C (2.5 Å from the guest), Ti (2.6 Å from the guest), C (4.4 Å from the guest). An atom of C (2.0 Å from the guest) lies off the sites, 1.48 Å from an atom of C. An atom of C (2.9 Å from the guest) lies off the sites, 1.41 Å from an atom of C."}, "F": {"energy, eV": 4.37, "form": "The guest is on a site of Ti, 0.62 Å from its centre. Empty or shared sites: C (1.8 Å from the guest), Ti (2.5 Å from the guest), C (2.6 Å from the guest), C (4.3 Å from the guest). An atom of C (2.0 Å from the guest) lies off the sites, 1.47 Å from an atom of C. An atom of C (2.1 Å from the guest) lies off the sites, 1.42 Å from an atom of C. An atom of C (2.9 Å from the guest) lies off the sites, 1.42 Å from an atom of C."}, "G": {"energy, eV": 4.31, "form": "The guest lies off the sites, 0.9 Å from the nearest. Empty or shared sites: Ti (0.9 Å from the guest), C (1.3 Å from the guest), Ti (2.3 Å from the guest), C (2.6 Å from the guest), C (4.0 Å from the guest). An atom of C (2.0 Å from the guest) lies off the sites, 1.38 Å from an atom of C. An atom of C (2.1 Å from the guest) lies off the sites, 1.39 Å from an atom of C. An atom of C (2.4 Å from the guest) lies off the sites, 1.4 Å from an atom of C."}, "H": {"energy, eV": 3.83, "form": "The guest lies off the sites, 0.81 Å from the nearest. Empty or shared sites: Ti (0.8 Å from the guest), C (1.6 Å from the guest), Ti (2.3 Å from the guest), C (2.7 Å from the guest). An atom of C (2.0 Å from the guest) lies off the sites, 1.46 Å from an atom of C. An atom of C (3.0 Å from the guest) lies off the sites, 1.34 Å from an atom of C."}, "I": {"energy, eV": 3.71, "form": "The guest lies off the sites, 1.23 Å from the nearest. Empty or shared sites: C (1.2 Å from the guest), Ti (1.4 Å from the guest), Ti (1.7 Å from the guest), C (3.4 Å from the guest). An atom of C (1.9 Å from the guest) lies off the sites, 1.43 Å from an atom of C. An atom of C (2.7 Å from the guest) lies off the sites, 1.39 Å from an atom of C."}, "J": {"energy, eV": 3.37, "form": "The guest is on a site of Ti, 0.49 Å from its centre. Empty or shared sites: C (2.5 Å from the guest), Ti (3.1 Å from the guest), C (5.0 Å from the guest). An atom of C (2.0 Å from the guest) lies off the sites, 1.5 Å from an atom of C. An atom of C (3.8 Å from the guest) lies off the sites, 1.34 Å from an atom of C."}, "K": {"energy, eV": 2.88, "form": "The guest is on a site of Ti, 0.5 Å from its centre. Empty or shared sites: C (2.5 Å from the guest), Ti (3.1 Å from the guest), C (5.0 Å from the guest). An atom of C (2.0 Å from the guest) lies off the sites, 1.49 Å from an atom of C. An atom of C (3.2 Å from the guest) lies off the sites, 1.45 Å from an atom of C."}, "L": {"energy, eV": 1.64, "form": "The guest is on a site of Ti, 0.1 Å from its centre. Empty or shared sites: Ti (3.0 Å from the guest), C (4.7 Å from the guest). An atom of C (3.2 Å from the guest) lies off the sites, 1.47 Å from an atom of C."}, "M": {"energy, eV": 1.12, "form": "The guest is on a site of Ti, 0.14 Å from its centre. Empty or shared sites: C (2.3 Å from the guest), Ti (3.1 Å from the guest). An atom of C (4.0 Å from the guest) lies off the sites, 1.49 Å from an atom of C."}, "N": {"energy, eV": 5.06, "form": "The guest is on a site of Ti, 0.16 Å from its centre. Empty or shared sites: C (2.3 Å from the guest), Ti (3.1 Å from the guest). An atom of C (4.4 Å from the guest) lies off the sites, 1.5 Å from an atom of C."}, "O": {"energy, eV": 1.55, "form": "The guest is on a site of Ti, 0.13 Å from its centre. Empty or shared sites: C (2.3 Å from the guest), Ti (3.1 Å from the guest). An atom of C (3.8 Å from the guest) lies off the sites, 1.34 Å from an atom of C."}, "P": {"energy, eV": 1.2, "form": "The guest is on a site of Ti, 0.17 Å from its centre. Empty or shared sites: C (2.3 Å from the guest), Ti (3.2 Å from the guest), C (5.0 Å from the guest). An atom of C (3.4 Å from the guest) lies off the sites, 1.44 Å from an atom of C. An atom of C (3.7 Å from the guest) lies off the sites, 1.49 Å from an atom of C."}, "Q": {"energy, eV": 0.88, "form": "The guest is on a site of Ti, 0.14 Å from its centre. Empty or shared sites: C (2.3 Å from the guest), Ti (3.2 Å from the guest), C (5.0 Å from the guest). An atom of C (2.9 Å from the guest) lies off the sites, 1.46 Å from an atom of C. An atom of C (3.8 Å from the guest) lies off the sites, 1.48 Å from an atom of C."}}, "hops": [{"from": "A", "to": "B", "in which": "an atom of C moves 2.09 Å", "top, eV": 3.58}, {"from": "B", "to": "C", "in which": "an atom of C moves 1.84 Å", "top, eV": 3.51}, {"from": "C", "to": "D", "in which": "an atom of C moves 1.94 Å", "top, eV": 4.98}, {"from": "D", "to": "E", "in which": "an atom of C moves 1.08 Å", "top, eV": 4.96}, {"from": "E", "to": "F", "in which": "an atom of C moves 1.3 Å", "top, eV": 4.88}, {"from": "F", "to": "G", "in which": "an atom of C moves 0.57 Å and the guest moves 0.5 Å", "top, eV": 4.46}, {"from": "G", "to": "H", "in which": "an atom of C moves 1.68 Å", "top, eV": 5.0}, {"from": "H", "to": "I", "in which": "the guest moves 1.0 Å", "top, eV": 4.02}, {"from": "I", "to": "J", "in which": "the guest moves 1.56 Å", "top, eV": 4.44}, {"from": "J", "to": "K", "in which": "an atom of C moves 0.75 Å", "top, eV": 3.48}, {"from": "K", "to": "L", "in which": "an atom of C moves 1.87 Å", "top, eV": 4.33}, {"from": "L", "to": "A", "in which": "an atom of C moves 1.98 Å", "top, eV": 2.35}, {"from": "A", "to": "M", "in which": "an atom of C moves 1.94 Å", "top, eV": 2.1}, {"from": "M", "to": "N", "in which": "an atom of Ti moves 2.9 Å", "top, eV": 5.34}, {"from": "N", "to": "O", "in which": "an atom of C moves 2.58 Å", "top, eV": 5.33}, {"from": "O", "to": "M", "in which": "an atom of C moves 0.62 Å", "top, eV": 1.63}, {"from": "M", "to": "P", "in which": "an atom of C moves 1.57 Å", "top, eV": 2.04}, {"from": "P", "to": "Q", "in which": "an atom of C moves 1.09 Å and an atom of C moves 1.0 Å", "top, eV": 1.46}, {"from": "Q", "to": "A", "in which": "an atom of C moves 2.71 Å", "top, eV": 2.39}, {"from": "A", "to": "M", "in which": "an atom of C moves 1.94 Å", "top, eV": 2.1}, {"from": "M", "to": "N", "in which": "an atom of Ti moves 2.9 Å", "top, eV": 5.34}, {"from": "N", "to": "O", "in which": "an atom of C moves 2.58 Å", "top, eV": 5.33}, {"from": "O", "to": "M", "in which": "an atom of C moves 0.62 Å", "top, eV": 1.63}, {"from": "M", "to": "A", "in which": "an atom of C moves 1.94 Å", "top, eV": 2.1}]}, "notes_on_the_results": {"doubts": ["A host atom's hop limits the path, and atoms can take wrong sites well under its top. Cycles with two host atoms on wrong sites weren't tried, so the barrier is an upper bound.", "The search stopped with hops still untried that might give a lower path."]}, "run_times": ["r²SCAN relaxation of the perfect supercell, in our DFT code (128 atoms): 61 s on 16 vCPUs (AMD EPYC).", "r²SCAN single points at the full cutoff, on the fine mesh with a search for lower electronic states, and on the coarse mesh, in our DFT code, 2 runs (127 to 128 atoms): 269 to 350 s each on 32 vCPUs (AMD EPYC).", "single points in PBEsol, RPBE, optB86b-vdW, in our DFT code, 2 runs (127 to 128 atoms): 100 to 108 s each on 8 vCPUs (AMD EPYC).", "relaxations of a reference crystal or molecule in each functional, in our DFT code, 8 runs (1 to 8 atoms): 5 to 13 s each on 8 vCPUs (AMD EPYC).", "a search for forms and paths with the learned potential PET-OMat-S 1.0, which only proposes structures (127 atoms): 11,760 s on 8 vCPUs (Intel Xeon).", "a stretch of the search for the lowest path, which is many r²SCAN relaxations and elastic bands, in our DFT code, 2 runs (127 atoms): 791 to 2,117 s each on one H100.", "a search for forms and paths with the learned potential PET-MAD-S 1.6, which only proposes structures (127 atoms): 7,898 s on 8 vCPUs (Intel Xeon).", "r²SCAN single points at the full cutoff, on the fine mesh with a search for lower electronic states, and on the coarse mesh, in our DFT code, 5 runs (127 to 128 atoms): 30 to 41 s each on one H100.", "single points in PBEsol, RPBE, optB86b-vdW, in our DFT code, 2 runs (127 to 128 atoms): 11 to 22 s each on one H100.", "a search for single sites' forms with the learned potential PET-OMat-S 1.0, which only proposes structures, 2 runs (127 to 128 atoms): 81 to 456 s each on 4 vCPUs (AMD EPYC).", "r²SCAN relaxations of one site, in our DFT code, 2 runs (127 to 128 atoms): 304 to 619 s each on 8 vCPUs (AMD EPYC, Intel Xeon Platinum 8488C)."]}